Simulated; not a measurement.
{"formula": "CaPd6As4", "space_group": "P-6m2", "property": "optical response and colour of a metal", "method": {"name": "r²SCAN", "program": "dft", "known_error": "In our tests on 21 metals, its reflectance near 633 nm missed the measured one by 4 percentage points in the median, but by 19 to 28 in copper, TiN and AuAl₂, and in an earlier test by 38 in VN."}, "notes": ["The spectrum is that of independent particles, without local fields or spin–orbit coupling. The free electrons' damping isn't calculated, but taken as 0.1 eV. The transitions between bands are smeared by 0.1 eV, and their lifetimes, which would smooth peaks and dips, are left out.", "A reflectance is a flat surface's at normal incidence, and the colour is that of its mirror reflection in daylight. They and ε are means over polarisations. The film is free-standing and has that mean ε, and the sunlight is AM1.5G. The sphere is far smaller than the wavelength, and a value for a range is a mean over photon energy.", "The lowest plasmon is taken as the first energy at which ε₁ rises through zero with an ε₂ under 2, or under 5 if that zero is sharp. The strongest peak of energy loss can lie far higher. Over 8 eV ε₁ often grazes zero, so the plasmon can be many eV wide, and another zero could have counted. Its energy hasn't been tested against measurement."], "values": {"unscreened_plasma_energy_of_free_electrons_eV": 3.42, "least_unscreened_plasma_energy_over_polarisations_eV": 3.05, "polarisation_of_plasmon_and_onset": "along c", "lowest_plasmon_eV": 16.59, "interband_onset_eV": null, "reflectance_percent": {"450 nm": 38, "550 nm": 46, "633 nm": 55, "650 nm": 56}, "permittivity_at_633_nm": {"ε1": -5.2, "ε2": 14}, "interband_ε2": {"0.5 eV": 89, "0.75 eV": 59, "1 eV": 42, "1.25 eV": 28, "1.5 eV": 20, "2 eV": 13, "3 eV": 11, "5 eV": 7.1}, "plasmonic_quality_−ε1/ε2_at_633_nm": 0.38, "colour_CIELAB": {"L*": 74, "a*": 4, "b*": 9, "C*": 10}, "sunlight_absorbed_by_an_opaque_piece_percent": 42, "daylight_through_a_10_nm_film_percent": 38, "width_of_hyperbolic_range_eV": 0.0, "absorption_of_a_small_sphere_in_water_um2_per_um3": {"400 to 700 nm": 21, "700 to 1350 nm": 6.1}, "mean_interband_ε2_from_800_to_2500_nm": 44}, "structure": {"cell": {"a": 7.396, "c": 3.925}, "sites": [["Ca", "1a", 0, 0, 0], ["Pd", "3j", 0.537, 0.463, 0], ["Pd", "3k", 0.1981, 0.8019, 0.5], ["As", "1c", "1/3", "2/3", 0], ["As", "3k", 0.8149, 0.1851, 0.5]], "relaxed_in": "r²SCAN", "starting_structure": "a calculated one from the Alexandria database"}, "ground_state": {"method": "r²SCAN", "program": "dft", "energy_above_hull_meV_per_atom": 31, "magnetic_order": "none"}, "notes_on_the_results": {"notes": ["The free electrons' plasma energy is 3.42 eV (3.0 across c and 4.1 along c). The plasmon is given for light polarised along c, where the crystal conducts best. That polarisation's ε₁ first rises through zero at 2.06 eV, but with an ε₂ of 7.8 that is too damped to count as a plasmon. The lowest zero that is sharp, or has little loss, is the plasmon at 16.59 eV.", "Up to 8 eV, the mean ε₂ of the transitions between bands has a local peak of 89 at 0.5 eV. For light polarised along c, the ε₂ of the transitions between bands is already over 1 at 0.3 eV, the lowest energy that is looked at, so no onset is given. A clear window, in which it stays under 1 just above the plasmon, is looked for only where the plasmon lies under 5 eV.", "At 633 nm, by axis, ε is −6.9 + 16i across c and −1.9 + 8.4i along c. Depending on the polarisation, it reflects 60% across c and 45% along c, a contrast of 15 points.", "The absorption of a small sphere of it in water has no strong, clear peak between 0.5 and 5 eV, but rises to 66 μm² per μm³ by 5 eV. The sphere's plasmon needs ε₁ near −3.5 and a small ε₂.", "From 4.20 eV to 5.42 eV, ε₁ is negative for one polarisation and positive for another, and that is the widest of several such stretches. But to count as hyperbolic it has to be larger in size than ε₂ in both, and no such range is 0.05 eV wide. Within that stretch it comes nearest at 4.92 eV, where ε is −1.4 + 7.0i across c and 1.5 + 8.4i along c."]}, "run_times": {"this_property": ["r²SCAN single point with independent-particle optics (11 atoms, 396 k-points, 182 bands, k·p interpolation between the k-points): 2.0 min on 4 vCPUs (AMD EPYC)."]}}